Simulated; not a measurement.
{"formula": "CaCuSi4O10", "space_group": "P4/ncc", "property": "phonon spectrum", "method": {"name": "harmonic phonons by finite displacements in r²SCAN", "program": "The DFT code for the forces and phonopy 4.13 for the interpolation, with our own scripts for the force constants and sums", "known_error": "In our tests of r²SCAN on magnetic insulators, mostly with a U, the highest optical frequency at Γ, without any longitudinal shift, was typically 1% from the measured one and at worst 35% (17 crystals), and the entropy, which lacks the spins' part, up to 22% too low (4)."}, "notes": ["The force constants are from frozen waves at 6 distinct wavevectors, on a superlattice that is at least 14 Å across.", "The LO–TO splitting is from Born charges and ε∞ found by perturbation theory with PBEsol+U, on the crystal as relaxed in PBEsol+U, with a U of 7 eV on Cu, so the longitudinal modes and the highest frequency are less sure than the rest.", "The sums over the modes are given whether or not the crystal survives to each temperature, and leave out anharmonicity, thermal expansion and the spins' part.", "An instability between the calculated wavevectors could be missed, as could a weak one to a uniform strain.", "The Debye temperature is that of a Debye spectrum with the same mean frequency, and can lie far from the usual one, which rests on the sound waves.", "The dispersion's lines are in the reciprocal axes of the conventional cell, and run from Γ up to the wave that doubles the primitive cell. A point with * is interpolated, which is least sure for the lowest branches, and can make a real mode imaginary. At ζ = 0 the longitudinal modes have their shift for that direction. Only the lowest and the highest modes are listed, and … stands for the rest.", "The remaining notes are on the crystal's structure and ground state.", "r²SCAN can choose the wrong magnetic order, or give one to a crystal that really has none."], "caution": "The crystal's structure or ground state is in some doubt; see the notes after the results.", "values": {"has_imaginary_modes": false, "highest_frequency_cm-1": 1293, "optical_frequencies_at_gamma_cm-1": [46, 46, 63, 68, 68, 71, 72, 79, 84, 85, 86, 86, 89, 89, 98, 98, 100, 100, 103, 114, 114, 119, 126, 127, 133, 134, 138, 153, 165, 176, 183, 183, 186, 189, 189, 190, 196, 198, 198, 200, 208, 208, 220, 231, 231, 235, 235, 236, 236, 240, 240, 245, 257, 257, 265, 265, 272, 280, 280, 283, 295, 295, 298, 298, 308, 308, 312, 324, 324, 325, 326, 326, 330, 330, 333, 337, 341, 341, 345, 355, 357, 358, 358, 372, 374, 377, 378, 382, 398, 403, 403, 405, 405, 416, 418, 418, 419, 419, 421, 425, 425, 425, 425, 435, 441, 441, 443, 443, 457, 457, 474, 476, 478, 478, 479, 479, 487, 499, 505, 519, 519, 531, 531, 549, 560, 567, 570, 573, 593, 593, 595, 595, 618, 649, 652, 659, 659, 660, 660, 753, 753, 755, 755, 762, 770, 772, 781, 782, 794, 968, 972, 990, 995, 995, 995, 997, 997, 1006, 1006, 1006, 1006, 1019, 1019, 1022, 1024, 1058, 1058, 1058, 1058, 1058, 1059, 1067, 1074, 1082, 1095, 1104, 1104, 1107, 1107, 1108, 1109, 1152, 1152, 1167, 1167, 1175, 1175, 1199, 1293], "frequencies_at_zone_boundary_cm-1": {"Z": [29, 29, 29, 29, 48, 48, 68, 68, 74, 74, 74, 74, 85, 85, 89, 89, 100, 100, 100, 100, 105, 105, 105, 105, 123, 123, 131, 131, 136, 136, 159, 159, 182, 182, 185, 185, 185, 185, 196, 196, 204, 204, 204, 204, 220, 220, 224, 224, 236, 236, 236, 236, 239, 239, 261, 261, 261, 261, 271, 271, 288, 288, 288, 288, 296, 296, 299, 299, 299, 299, 326, 326, 328, 328, 328, 328, 330, 330, 345, 345, 351, 351, 351, 351, 357, 357, 376, 376, 378, 378, 389, 389, 404, 404, 404, 404, 417, 417, 421, 421, 422, 422, 422, 422, 425, 425, 441, 441, 442, 442, 442, 442, 470, 470, 478, 478, 478, 478, 481, 481, 503, 503, 525, 525, 525, 525, 562, 562, 569, 569, 594, 594, 594, 594, 622, 622, 650, 650, 659, 659, 659, 659, 754, 754, 754, 754, 764, 764, 778, 778, 788, 788, 970, 970, 993, 993, 996, 996, 996, 996, 1006, 1006, 1006, 1006, 1020, 1020, 1024, 1024, 1058, 1058, 1058, 1058, 1058, 1058, 1072, 1072, 1092, 1092, 1105, 1105, 1105, 1105, 1109, 1109, 1152, 1152, 1171, 1171, 1171, 1171, 1293, 1293], "X": [43, 43, 65, 65, 77, 77, 86, 86, 86, 86, 89, 89, 101, 101, 107, 107, 124, 124, 126, 126, 132, 132, 132, 132, 136, 136, 144, 144, 148, 148, 161, 161, 163, 163, 168, 168, 184, 184, 190, 190, 197, 197, 203, 203, 203, 203, 205, 205, 219, 219, 219, 219, 242, 242, 249, 249, 249, 249, 267, 267, 270, 270, 272, 272, 282, 282, 292, 292, 297, 297, 308, 308, 322, 322, 326, 326, 338, 338, 345, 345, 367, 367, 369, 369, 377, 377, 380, 380, 388, 388, 390, 390, 395, 395, 397, 397, 411, 411, 414, 414, 425, 425, 426, 426, 438, 438, 441, 441, 456, 456, 458, 458, 472, 472, 479, 479, 486, 486, 501, 501, 504, 504, 506, 506, 533, 533, 546, 546, 567, 567, 568, 568, 606, 606, 606, 606, 652, 652, 667, 667, 717, 717, 719, 719, 758, 758, 764, 764, 769, 769, 769, 769, 980, 980, 983, 983, 997, 997, 998, 998, 1007, 1007, 1009, 1009, 1039, 1039, 1044, 1044, 1051, 1051, 1051, 1051, 1062, 1062, 1064, 1064, 1105, 1105, 1107, 1107, 1116, 1116, 1137, 1137, 1159, 1159, 1164, 1164, 1188, 1188, 1222, 1222], "R": [55, 55, 55, 55, 80, 80, 80, 80, 92, 92, 92, 92, 105, 105, 105, 105, 122, 122, 122, 122, 132, 132, 132, 132, 140, 140, 140, 140, 157, 157, 157, 157, 163, 163, 163, 163, 186, 186, 186, 186, 198, 198, 198, 198, 208, 208, 208, 208, 218, 218, 218, 218, 246, 246, 246, 246, 256, 256, 256, 256, 271, 271, 271, 271, 293, 293, 293, 293, 297, 297, 297, 297, 325, 325, 325, 325, 341, 341, 341, 341, 368, 368, 368, 368, 379, 379, 379, 379, 390, 390, 390, 390, 396, 396, 396, 396, 413, 413, 413, 413, 426, 426, 426, 426, 439, 439, 439, 439, 457, 457, 457, 457, 476, 476, 476, 476, 491, 491, 491, 491, 506, 506, 506, 506, 542, 542, 542, 542, 567, 567, 567, 567, 606, 606, 606, 606, 660, 660, 660, 660, 718, 718, 718, 718, 762, 762, 762, 762, 768, 768, 768, 768, 982, 982, 982, 982, 998, 998, 998, 998, 1008, 1008, 1008, 1008, 1041, 1041, 1041, 1041, 1051, 1051, 1051, 1051, 1063, 1063, 1063, 1063, 1107, 1107, 1107, 1107, 1121, 1121, 1121, 1121, 1162, 1162, 1162, 1162, 1209, 1209, 1209, 1209], "M": [65, 65, 67, 67, 82, 82, 95, 95, 95, 95, 98, 98, 100, 100, 104, 104, 124, 124, 141, 141, 143, 143, 144, 144, 151, 151, 151, 151, 161, 161, 168, 168, 172, 172, 172, 172, 177, 177, 180, 180, 181, 181, 201, 201, 208, 208, 208, 208, 209, 209, 217, 217, 239, 239, 246, 246, 247, 247, 269, 269, 270, 270, 272, 272, 276, 276, 276, 276, 291, 291, 300, 300, 311, 311, 318, 318, 324, 324, 330, 330, 384, 384, 386, 386, 388, 388, 391, 391, 392, 392, 392, 392, 396, 396, 399, 399, 413, 413, 414, 414, 419, 419, 420, 420, 446, 446, 447, 447, 450, 450, 457, 457, 478, 478, 479, 479, 483, 483, 507, 507, 514, 514, 518, 518, 521, 521, 544, 544, 545, 545, 547, 547, 620, 620, 628, 628, 666, 666, 686, 686, 718, 718, 718, 718, 748, 748, 750, 750, 750, 750, 762, 762, 986, 986, 990, 990, 1002, 1002, 1003, 1003, 1004, 1004, 1005, 1005, 1029, 1029, 1034, 1034, 1047, 1047, 1050, 1050, 1059, 1059, 1061, 1061, 1111, 1111, 1122, 1122, 1129, 1129, 1134, 1134, 1173, 1173, 1174, 1174, 1190, 1190, 1194, 1194], "A": [76, 76, 76, 76, 82, 82, 82, 82, 99, 99, 99, 99, 101, 101, 101, 101, 129, 129, 129, 129, 141, 141, 141, 141, 152, 152, 152, 152, 162, 162, 162, 162, 173, 173, 173, 173, 176, 176, 176, 176, 198, 198, 198, 198, 205, 205, 205, 205, 213, 213, 213, 213, 242, 242, 242, 242, 255, 255, 255, 255, 271, 271, 271, 271, 286, 286, 286, 286, 287, 287, 287, 287, 316, 316, 316, 316, 326, 326, 326, 326, 387, 387, 387, 387, 387, 387, 387, 387, 395, 395, 395, 395, 396, 396, 396, 396, 415, 415, 415, 415, 417, 417, 417, 417, 447, 447, 447, 447, 454, 454, 454, 454, 479, 479, 479, 479, 491, 491, 491, 491, 516, 516, 516, 516, 537, 537, 537, 537, 545, 545, 545, 545, 624, 624, 624, 624, 676, 676, 676, 676, 718, 718, 718, 718, 749, 749, 749, 749, 756, 756, 756, 756, 988, 988, 988, 988, 1003, 1003, 1003, 1003, 1004, 1004, 1004, 1004, 1031, 1031, 1031, 1031, 1049, 1049, 1049, 1049, 1060, 1060, 1060, 1060, 1118, 1118, 1118, 1118, 1127, 1127, 1127, 1127, 1182, 1182, 1182, 1182, 1186, 1186, 1186, 1186]}, "dispersion_cm-1": {"(ζ, 0, 0)": {"ζ = 0": [0, 0, 0, 46, 46, 63, 67, 68, 71, 72, 79, 84, 85, 85, 85, 89, 89, 98, 98, 100, 100, "…", 1167, 1175, 1175, 1182, 1199, 1293], "ζ = 1/4*": [32, 51, 54, 55, 58, 67, 74, 74, 76, 79, 85, 85, 87, 93, 93, "…", 1172, 1184, 1188, 1195, 1266], "ζ = 1/2": [43, 43, 65, 65, 77, 77, 86, 86, 86, 86, 89, 89, 101, 101, 107, 107, 124, 124, 126, 126, 132, 132, 132, 132, 137, 137, 144, 144, 148, 148, 161, 161, "…", 1137, 1137, 1159, 1159, 1164, 1164, 1188, 1188, 1222, 1222]}, "(ζ, ζ, 0)": {"ζ = 0": [0, 0, 0, 46, 46, 63, 67, 68, 71, 72, 79, 84, 85, 85, 85, 89, 89, 98, 98, 100, 100, "…", 1167, 1175, 1175, 1182, 1199, 1293], "ζ = 1/4*": [47, 53, 53, 63, 69, 72, 74, 77, 78, 79, 86, 87, 92, 95, 104, "…", 1179, 1182, 1185, 1191, 1247], "ζ = 1/2": [65, 65, 67, 67, 82, 82, 95, 95, 95, 95, 98, 98, 100, 100, 104, 104, 125, 125, 141, 141, 143, 143, 144, 144, 151, 151, 151, 151, 161, 161, "…", 1134, 1134, 1173, 1173, 1174, 1174, 1190, 1190, 1194, 1194]}, "(0, 0, ζ)": {"ζ = 0": [0, 0, 0, 46, 46, 63, 67, 67, 71, 72, 79, 84, 85, 85, 85, 89, 89, 98, 98, 100, 100, 103, 113, 113, "…", 1152, 1167, 1167, 1175, 1175, 1290, 1293], "ζ = 1/4*": [15, 15, 36, 41, 41, 52, 58, 69, 69, 81, 82, 82, 84, 85, 87, 92, 92, 94, 99, 99, 103, 103, "…", 1152, 1168, 1168, 1174, 1174, 1291, 1293], "ζ = 1/2": [29, 29, 29, 29, 48, 48, 68, 68, 74, 74, 74, 74, 85, 85, 89, 89, 100, 100, 100, 100, 105, 105, 105, 105, 123, 123, 131, 131, 136, 136, 159, 159, 182, 182, 185, 185, 185, 185, 196, 196, "…", 1105, 1105, 1105, 1105, 1109, 1109, 1152, 1152, 1171, 1171, 1171, 1171, 1293, 1293]}}, "density_of_states": {"bin_width_cm-1": 100, "percent_of_modes": [7, 15, 14, 13, 14, 6, 4, 6, 0, 3, 9, 7, 1]}, "mean_frequency_cm-1": 499, "mean_frequency_by_element_cm-1": {"Ca": 204, "Cu": 224, "Si": 603, "O": 515}, "debye_temperature_of_the_mean_frequency_K": 958, "widest_gap_cm-1": 174, "branch_groups": [{"branches": 152, "range_cm-1": [0, 794], "kinetic_energy_percent": {"O": 60, "Si": 25}}, {"branches": 32, "range_cm-1": [968, 1141], "kinetic_energy_percent": {"O": 72, "Si": 28}}, {"branches": 8, "range_cm-1": [1152, 1293], "kinetic_energy_percent": {"O": 81, "Si": 19}}], "zero_point_energy_meV_per_atom": 92.9, "vibrational_free_energy_meV_per_atom": {"50 K": 93, "100 K": 91, "200 K": 84, "298 K": 70, "600 K": -2, "1000 K": -150}, "vibrational_entropy_J_per_K_mol_atoms": {"50 K": 1.2, "100 K": 4.1, "200 K": 10.4, "298 K": 16.1, "600 K": 29.4, "1000 K": 40.9}, "isochoric_heat_capacity_J_per_K_mol_atoms": {"50 K": 2.4, "100 K": 6.3, "200 K": 12.3, "298 K": 16.1, "600 K": 21.4, "1000 K": 23.5}, "isochoric_specific_heat_at_298_K_J_per_g_K": 0.684, "mean_on_site_force_constant_N_per_m": {"Ca": 115, "Cu": 249, "Si": 768, "O": 369}, "rms_displacement_along_one_axis_at_298_K_Å": {"Ca": 0.089, "Cu": 0.078, "Si": 0.075, "O": 0.114}, "rms_displacement_along_one_axis_at_0_K_Å": {"Ca": 0.049, "Cu": 0.04, "Si": 0.042, "O": 0.062}, "rms_displacement_by_axis_at_298_K_Å": {"Ca": {"c": 0.09, "perpendicular to c": 0.089}, "Cu": {"c": 0.096, "perpendicular to c": 0.067}, "Si": {"c": 0.082, "perpendicular to c": 0.071}, "O": {"c": 0.122, "perpendicular to c": 0.11}}}, "structure": {"origin_choice": 2, "cell": {"a": 7.306, "c": 15.155}, "sites": [["Ca", "4b", 0.75, 0.25, 0], ["Cu", "4c", 0.25, 0.25, 0.082], ["Si", "16g", 0.0022, 0.0731, 0.3531], ["O", "8f", 0.5391, 0.4609, 0.25], ["O", "16g", 0.003, 0.7072, 0.6258], ["O", "16g", 0.0068, 0.1486, 0.0816]], "relaxed_in": "r²SCAN", "starting_structure": "a measured one from the Crystallography Open Database"}, "ground_state": {"method": "r²SCAN", "program": "dft", "energy_above_hull_meV_per_atom": 12, "magnetic_order": "ferromagnetic", "kind_of_order_is_decided_in_this_method": false}, "notes_on_the_results": {"notes": ["The optical frequencies at Γ are without the shift of the longitudinal modes, which takes none above the highest.", "The zone's boundary is listed only where a wave doubles the cell. The softest mode there has 45% of its kinetic energy on O, 31% on Si and 15% on Cu, and moves the atoms mostly perpendicular to c. O moves furthest.", "The forces are those of its calculated ferromagnetic order at 0 K.", "The remaining notes are on the crystal's structure and ground state.", "The magnetic order is undecided, since the lowest states are too close to rank with confidence.", "Without a U, the gap in r²SCAN of a compound with moments on an open d shell can be several times too narrow."]}, "run_times": {"this_property": ["r²SCAN single point, 113 runs (spin-polarised): from 77 s (64 atoms, 64 k-points) to 11 min (128 atoms, 32 k-points) on 16 vCPUs, summing to 11 h.", "PBEsol+U single point, 3 runs (64 atoms, spin-polarised): from 18 s (16 k-points) to 28 s (75 k-points) on 16 vCPUs (AMD EPYC), summing to 65 s.", "PBEsol+U search for the lowest filling of the orbitals (64 atoms, 4 k-points, spin-polarised, light settings): 6.0 min on 4 vCPUs (AMD EPYC).", "PBEsol+U relaxation (64 atoms, 16 k-points, spin-polarised, 6 steps): 44 s on 16 vCPUs (AMD EPYC).", "PBEsol+U single point with band energies, 2 runs (64 atoms, 75 k-points, spin-polarised): 44 s (bands at 14 k-points) and 48 s (bands at 16 k-points) on 16 vCPUs (AMD EPYC).", "PBEsol+U DFPT permittivity and Born charges with their ground state (64 atoms, 16 k-points, spin-polarised): 14 min on 16 vCPUs (AMD EPYC).", "phonopy, phonon spectrum and thermal properties from given force constants (64 atoms): 14 s on 4 vCPUs (AMD EPYC).", "phonopy, phonon density of states from given force constants (64 atoms): 6 s on 4 vCPUs (AMD EPYC).", "phonopy, phonon dispersion from given force constants (64 atoms): 4 s on 4 vCPUs (AMD EPYC).", "Together these used 179 vCPU-hours."]}}